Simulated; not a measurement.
{"formula": "AgMg(SeO3)2", "space_group": "C2/m", "property": "relaxed structure and formation energy", "method": {"name": "r²SCAN", "program": "dft", "known_error": "On oxides and halides in our tests, it missed measured formation enthalpies by 0.07 eV per atom and volumes by 1% on average. Its competing phases and elements may have used any of our builds. Put on one zero, their energies agreed within 0.13 meV per atom in nine of ten, but about one magnetic run in fifty ended in another state."}, "notes": ["A learned potential took the relaxation's first steps, and DFT finished it. No distortion of lower symmetry was looked for, except any that an order of spins or orbitals brings, so the crystal may be unstable against one.", "The hull is built from a list of measured and predicted phases of these elements, in the same method. Most of those were relaxed by a learned potential and then loosely by DFT, which in a few left the potential's cell as it was.", "In our tests the cohesive energies of 22 transition metals missed by 0.4 eV per atom on average, and a compound carries its elements' errors in proportion.", "A label such as O1 counts that element's sites, in the structure's order.", "Through its 4 O, Ag shares edges with 2 Mg, and corners with 4 Se. Through its 6 O, Mg shares edges with 2 Ag, and corners with 6 Se. Through its 3 O, Se shares corners with 2 Ag and 3 Mg.", "The formation energy is relative to fcc Ag, hcp Mg, trigonal Se and O₂ molecules.", "Our list of phases has no other structure of this formula, so none was compared.", "Its gap is called direct or indirect in the zone of the magnetic cell, which is twice as large as the crystal's primitive cell and folds its bands.", "r²SCAN can choose the wrong magnetic order, or give one to a crystal that really has none."], "caution": "Some of these results are doubtful; see the notes after them.", "values": {"formation_energy_eV_per_atom": -1.122, "energy_above_hull_meV_per_atom": 83, "cohesive_energy_eV_per_atom": 3.79, "band_gap_eV": 0.83, "gap_is_direct": false, "least_direct_gap_eV": 0.89, "density_g_per_cm3": 4.38, "volume_Å3_per_atom": 14.63, "magnetic_order": "antiferromagnetic", "kind_of_order_is_decided_in_this_method": true, "net_moment_μB_per_formula_unit": 0.0, "dimensions_of_bonding": 3, "is_polar": false, "nearest_neighbours_Å": {"Se–O": 1.64, "Mg–O": 2.02, "Ag–O": 2.15}, "neighbours": {"Ag": "4 O at 2.15 Å [AgO₄ square, angles 81 to 99°]", "Mg": "6 O (2 at 2.02 and 4 at 2.15 Å) [MgO₆ octahedron, angles 81 to 99°]", "Se": "3 O (1 at 1.64 and 2 at 1.74 Å) [SeO₃ trigonal pyramid]", "O1": "1 Se at 1.64 Å and 1 Mg at 2.02 Å", "O2": "1 Se at 1.74 Å, 1 Ag at 2.15 Å and 1 Mg at 2.15 Å"}, "shortest_distances_of_other_pairs_Å": {"Ag–Mg": 3.25}, "lowest_mixture_of_other_formulas": [{"formula": "MgSe2O5", "space_group": "Pbcn", "share_of_atoms": 0.4, "formation_energy_eV_per_atom": -1.415, "structure_is_from": "the Materials Project"}, {"formula": "Ag2SeO3", "space_group": "P2_1/c", "share_of_atoms": 0.3, "formation_energy_eV_per_atom": -0.561, "structure_is_from": "the Materials Project"}, {"formula": "MgSeO4", "space_group": "Cmcm", "share_of_atoms": 0.3, "formation_energy_eV_per_atom": -1.567, "structure_is_from": "the Materials Project"}], "energy_above_that_mixture_meV_per_atom": 83}, "structure": {"cell": {"a": 8.291, "b": 5.443, "c": 6.5, "beta": 94.23}, "sites": [["Ag", "2a", 0, 0, 0], ["Mg", "2c", 0, 0, 0.5], ["Se", "4i", 0.3502, 0, 0.7728], ["O", "4i", 0.2437, 0, 0.5504], ["O", "8j", 0.0161, 0.2568, 0.2512]], "relaxed_in": "r²SCAN", "before_relaxation": {"source": "a calculated one from the Open Quantum Materials Database", "space_group": "C2/m", "cell": {"a": 7.987, "b": 5.459, "c": 6.567, "beta": 93.85}, "sites": [["Ag", "2a", 0, 0, 0], ["Mg", "2c", 0, 0, 0.5], ["Se", "4i", 0.352, 0, 0.7673], ["O", "4i", 0.2515, 0, 0.5376], ["O", "8j", 0.0051, 0.2561, 0.2504]]}}, "notes_on_the_results": {"notes": ["Without a U, the gap in r²SCAN of a compound with moments on an open d shell can be several times too narrow."]}, "run_times": {"relaxation_and_ground_state": ["The learned potential PET-MAD, first guess at the structure, which DFT may not use (10 atoms): 15 s on 4 vCPUs (AMD EPYC).", "r²SCAN single point, 5 runs (10 atoms): from 9 s (144 k-points, light settings) to 14 s (144 k-points, spin-polarised, light settings) on 4 vCPUs (AMD EPYC), summing to 61 s.", "r²SCAN single point, 8 runs (spin-polarised): from 8 s (20 atoms, 72 k-points, light settings) to 23 s (20 atoms, 140 k-points) on 16 vCPUs (AMD EPYC), summing to 88 s.", "r²SCAN relaxation, 2 runs (spin-polarised): 15 s (10 atoms, 147 k-points, 8 steps) and 20 s (20 atoms, 72 k-points, 6 steps) on 16 vCPUs (AMD EPYC).", "r²SCAN single point with band energies, 2 runs (20 atoms, 140 k-points, spin-polarised): 38 s (bands at 128 k-points) and 42 s (bands at 282 k-points) on 16 vCPUs (AMD EPYC).", "Together these used 59 vCPU-minutes."]}}